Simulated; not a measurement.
{"material": "amorphous Sb₁₈Ge₁₇Te₆₅", "family": "infrared chalcogenide glasses", "design": {"base": "Te", "second": "Ge", "second_percent": 17, "third": "Sb", "third_percent": 18, "fourth": null, "fourth_percent": 0}, "nominal_atomic_percent": {"Ge": 17.0, "Sb": 18.0, "Te": 65.0}, "method": "One cell of this glass, which learned potentials quenched from the melt and DFT then relaxed. One cell's values scatter about the glass's. The melts were cooled under a load, which was chosen to bring six trial glasses near their measured densities. So fast a quench leaves more disorder than a real glass has, and the composition may really crystallise or unmix. The cells were relaxed in r²SCAN+rVV10 at one k-point, without spin, first by VASP and then more tightly by our DFT code, which moved this cell's atoms by up to 0.84 Å. The density, the neighbours, the spectrum and HSE06's levels are our DFT code's, of the cells as it left them. The moduli, the formation energy and any dielectric constant are VASP's, of the cells as VASP had left them. A cell counts as relaxed if no force is over 0.15 eV/Å. A learned potential proposes how the ions follow a strain or a field, and directions in which it slides are pinned. That can leave one cell's modulus a fifth too high. The moduli are Voigt's averages, an upper bound. Neighbours are counted within 0.4 Å of the sum of their covalent radii but not across four-membered rings, and their means are over the atoms. The mean bond length averages each kind of bond's median. The formation energy is from the elements' crystals and molecules, whose runs had their own cutoff and k-meshes, with no correction. The electrons' responses are plain r²SCAN's. The spectrum is our DFT code's, of independent electrons on a 2×2×2 mesh, with the empty bands raised by HSE06's shift. Tauc's line is fitted where α is 100,000 to 400,000 per cm. The index is at 1550 nm, from that spectrum alone. The index leaves out the defects' absorption, below the Tauc gap or under 0.25 eV in r²SCAN. A nearly gapless cell's index can be a fifth from the others'. The gap between a cell's HSE06 levels is left out where its gap at Γ in r²SCAN+rVV10 is under 0.25 eV, as such a cell may have a lower state with spin.", "check_against_measurements": {"summary": "Against measurements on chalcogenide films and glasses, this method's mean error, and its root-mean-square error in a change, were: density 3% low and 4% (32 cases, and 1 with no value); Young's modulus 14% low and 20% (32 cases); index 7% high and 11% (18 cases); dielectric constant κ 4% high and 24% (8 cases, and 2 with no value); Tauc gap 22% low and 29% (27 cases). Over amorphous materials of all sorts, they were 1% high and 2% for 50 bond lengths, and 1% high and 13% for 53 coordination numbers. Between like materials the Tauc gap did no better than predicting no change. There were too few cases to judge dielectric constant κ. No formation energy or thermal conductivity was compared. The check didn't have our DFT code's relaxation, spectra and levels, so the errors with those are untested.", "properties": {"density": {"bar": "met", "least_change_taken_as_resolved": "10%"}, "Young's modulus": {"bar": "missed, with an error in a change of 20%, against a bar of 13% and 44% for predicting no change", "least_change_taken_as_resolved": "22%"}, "refractive index": {"bar": "missed, with an error in a change of 11%, against a bar of 3.5% and 22% for predicting no change", "least_change_taken_as_resolved": "13%"}, "mean bond length": {"bar": "missed, with an error in a change of 2.7% among films, against a bar of 2% and 22% for predicting no change", "least_change_taken_as_resolved": "4%"}, "mean coordination number": {"bar": "missed, with an error in a change of 13% (15% among films), against a bar of 10% and 69% for predicting no change", "least_change_taken_as_resolved": "17%"}}, "failed": {"Tauc gap, between like materials": "an error in a change of 29%, against a bar of 9% and 24% for predicting no change"}}, "atoms_in_the_cell": {"Ge": 17, "Sb": 18, "Te": 65}, "density_g_per_cm3": 5.731, "youngs_modulus_gpa": null, "mean_coordination": 2.66, "mean_bond_length_angstrom": 2.806, "formation_energy_ev_per_atom": 0.038, "refractive_index": 4.86, "tauc_gap_ev": 0.45, "bulk_modulus_gpa": null, "shear_modulus_gpa": null, "hse06_gap_between_levels_at_gamma_ev": null, "failures": ["It gave no response to a field. As VASP had left it, its gap in r²SCAN is under 0.25 eV, which is too narrow for a finite field."], "structure_from_the_learned_potential": {"cubic_cell_side_angstrom": 14.894, "positions_angstrom": {"Ge": [[13.808, 9.02, 9.193], [11.182, 6.771, 4.743], [2.862, 14.574, 3.174], [0.437, 10.441, 14.528], [5.96, 12.514, 12.221], [10.213, 5.896, 12.473], [5.442, 5.601, 9.621], [4.887, 3.771, 4.61], [1.05, 13.983, 12.031], [14.498, 11.902, 11.437], [7.125, 0.835, 13.724], [8.763, 12.208, 5.744], [2.548, 4.381, 6.953], [13.405, 8.485, 2.175], [3.683, 8.599, 11.199], [6.549, 7.533, 13.26], [10.696, 0.293, 0.003]], "Sb": [[4.029, 12.536, 8.712], [9.732, 7.483, 1.183], [12.752, 4.42, 1.349], [7.802, 13.736, 2.377], [9.509, 2.163, 10.933], [14.297, 14.252, 0.99], [4.118, 9.748, 0.354], [7.053, 3.567, 7.731], [13.492, 3.048, 12.001], [1.95, 5.838, 2.704], [10.965, 6.46, 8.549], [7.397, 6.232, 4.472], [14.237, 5.411, 7.222], [4.798, 11.12, 5.104], [4.076, 1.322, 10.326], [3.59, 3.737, 13.255], [13.725, 2.293, 5.185], [11.704, 13.855, 4.188]], "Te": [[8.092, 11.634, 8.213], [5.153, 0.92, 3.51], [5.952, 3.788, 11.584], [10.997, 9.163, 3.243], [2.72, 6.003, 9.866], [7.376, 9.753, 14.452], [11.087, 3.448, 13.505], [1.951, 3.54, 10.902], [6.302, 14.232, 10.303], [8.03, 3.515, 5.058], [2.156, 3.5, 4.305], [11.363, 12.696, 9.852], [10.653, 9.163, 9.456], [12.462, 1.591, 2.528], [8.067, 10.977, 12.031], [13.868, 11.967, 8.837], [11.27, 8.546, 12.138], [7.49, 10.826, 3.937], [0.642, 4.107, 0.041], [11.267, 11.615, 5.962], [12.642, 0.12, 6.587], [9.351, 14.549, 12.492], [2.386, 7.622, 5.009], [4.862, 2.53, 1.168], [11.984, 11.688, 12.435], [13.58, 6.039, 9.919], [6.405, 8.009, 10.679], [3.262, 0.908, 13.017], [1.553, 8.973, 1.448], [0.024, 9.278, 4.7], [12.044, 2.107, 9.744], [3.678, 11.315, 11.796], [5.909, 13.483, 14.647], [11.801, 4.199, 6.368], [13.068, 8.434, 6.592], [1.753, 8.986, 8.489], [12.996, 10.944, 0.557], [5.683, 8.439, 2.241], [5.888, 10.085, 7.856], [3.956, 7.261, 13.703], [1.964, 14.61, 9.185], [1.634, 1.075, 1.319], [9.02, 5.252, 10.152], [9.023, 7.562, 6.356], [8.491, 1.451, 1.151], [5.177, 5.221, 1.967], [5.075, 13.695, 6.191], [10.062, 5.119, 2.68], [10.174, 12.74, 1.221], [14.535, 12.778, 3.543], [4.998, 6.257, 6.047], [0.469, 2.771, 7.896], [8.084, 5.578, 14.112], [8.553, 1.255, 8.321], [13.668, 0.327, 12.927], [0.543, 9.487, 12.069], [0.259, 6.347, 13.384], [13.987, 5.897, 3.495], [4.498, 2.385, 7.17], [1.626, 12.759, 14.598], [3.417, 12.076, 2.696], [1.98, 11.307, 7.013], [1.105, 14.53, 5.156], [12.341, 7.081, 14.789], [8.814, 14.735, 4.943]]}}, "structure_relaxed_by_dft": {"cubic_cell_side_angstrom": 15.031, "positions_angstrom": {"Ge": [[14.434, 9.042, 9.139], [11.46, 6.324, 4.691], [2.999, 14.914, 3.19], [0.505, 10.607, 14.738], [5.978, 12.574, 12.227], [10.288, 5.914, 12.713], [4.842, 5.593, 9.889], [5.016, 3.706, 4.766], [0.912, 14.115, 12.288], [14.607, 11.888, 11.702], [7.181, 0.783, 13.71], [9.065, 12.465, 5.745], [2.601, 4.321, 7.144], [13.484, 8.543, 2.273], [3.664, 8.681, 11.406], [6.628, 7.561, 13.304], [10.723, 0.413, 15.016]], "Sb": [[4.222, 12.705, 8.461], [9.693, 7.491, 1.482], [12.655, 4.426, 1.275], [7.989, 13.935, 2.348], [9.539, 2.1, 11.047], [14.552, 14.386, 1.067], [4.228, 9.896, 0.369], [6.948, 3.848, 8.087], [13.465, 2.903, 12.2], [2.327, 5.955, 2.791], [10.889, 6.294, 8.668], [7.31, 6.76, 4.794], [14.376, 5.333, 7.402], [5.013, 11.343, 4.892], [4.129, 1.266, 10.455], [3.19, 3.612, 13.319], [14.056, 2.222, 5.099], [11.996, 13.971, 4.167]], "Te": [[8.122, 12.002, 8.18], [5.315, 1.186, 3.327], [5.629, 3.94, 11.866], [11.08, 9.048, 3.387], [2.246, 6.252, 10.613], [7.549, 9.839, 14.291], [11.026, 3.411, 13.715], [1.658, 3.453, 10.905], [6.35, 14.454, 10.434], [8.183, 4.148, 5.515], [2.279, 3.654, 4.488], [11.645, 12.368, 9.623], [10.806, 9.027, 9.439], [12.585, 1.607, 2.428], [8.038, 10.985, 11.831], [14.321, 11.846, 8.989], [11.344, 8.53, 12.157], [7.803, 11.073, 3.939], [0.236, 4.061, 14.983], [11.557, 11.737, 5.926], [12.923, 0.134, 6.558], [9.449, 14.657, 12.612], [2.502, 7.708, 5.033], [4.826, 2.94, 1.144], [12.014, 11.615, 12.349], [13.391, 5.829, 10.0], [6.242, 7.868, 10.693], [3.402, 0.809, 13.17], [1.691, 9.238, 1.571], [14.935, 9.297, 4.72], [12.064, 1.868, 9.916], [3.688, 11.362, 11.882], [6.084, 13.505, 14.664], [12.087, 4.023, 6.342], [13.232, 8.414, 6.734], [2.063, 9.134, 8.333], [13.169, 11.147, 0.492], [5.85, 8.705, 2.28], [6.625, 9.821, 7.585], [4.033, 7.438, 13.904], [2.281, 14.564, 9.116], [1.666, 1.214, 1.371], [8.977, 5.247, 10.414], [8.715, 8.001, 6.914], [8.464, 1.51, 1.078], [5.14, 5.615, 2.063], [5.312, 13.89, 6.063], [10.044, 4.92, 2.704], [10.342, 12.97, 1.216], [14.848, 12.843, 3.627], [4.925, 6.493, 6.301], [0.501, 2.649, 7.829], [8.082, 5.582, 14.244], [8.423, 1.468, 8.39], [13.626, 0.226, 13.286], [0.513, 9.47, 12.374], [14.888, 6.444, 13.627], [13.866, 5.969, 3.448], [4.587, 2.383, 7.175], [1.717, 12.945, 14.697], [3.717, 12.461, 2.613], [2.209, 11.455, 6.78], [1.211, 14.728, 5.153], [12.185, 7.203, 14.961], [9.104, 14.965, 4.872]]}}, "structure_as_vasp_had_left_it": {"cubic_cell_side_angstrom": 14.991, "positions_angstrom": {"Ge": [[13.995, 9.075, 9.144], [11.352, 6.628, 4.756], [2.869, 14.707, 3.11], [0.504, 10.518, 14.66], [5.923, 12.637, 12.35], [10.242, 5.939, 12.552], [5.274, 5.695, 9.73], [4.969, 3.637, 4.621], [1.037, 14.128, 12.106], [14.632, 11.896, 11.625], [7.112, 0.925, 13.86], [8.869, 12.34, 5.804], [2.665, 4.355, 7.015], [13.578, 8.452, 2.215], [3.746, 8.669, 11.338], [6.655, 7.622, 13.342], [10.725, 0.245, 14.965]], "Sb": [[4.013, 12.639, 8.705], [9.84, 7.533, 1.269], [12.83, 4.467, 1.301], [7.864, 13.821, 2.407], [9.535, 2.168, 11.011], [14.406, 14.319, 0.936], [4.225, 9.825, 0.45], [7.067, 3.631, 7.82], [13.511, 3.04, 12.095], [2.192, 5.844, 2.697], [11.007, 6.482, 8.593], [7.435, 6.352, 4.539], [14.38, 5.426, 7.4], [4.84, 11.148, 5.157], [4.085, 1.347, 10.312], [3.507, 3.723, 13.316], [13.946, 2.265, 5.09], [11.782, 14.02, 4.228]], "Te": [[8.219, 11.724, 8.252], [5.188, 0.948, 3.387], [5.868, 3.864, 11.649], [11.18, 9.056, 3.358], [2.565, 6.161, 10.134], [7.508, 9.851, 14.513], [11.085, 3.504, 13.615], [1.866, 3.57, 10.941], [6.276, 14.354, 10.408], [8.122, 3.651, 5.168], [2.204, 3.541, 4.4], [11.514, 12.706, 9.908], [10.591, 9.157, 9.537], [12.561, 1.682, 2.583], [8.054, 11.115, 12.101], [14.038, 11.928, 8.962], [11.379, 8.59, 12.162], [7.597, 10.943, 4.016], [0.469, 4.043, 14.904], [11.394, 11.772, 5.961], [12.79, 0.209, 6.602], [9.337, 14.68, 12.59], [2.501, 7.627, 4.967], [4.839, 2.647, 1.088], [12.051, 11.691, 12.494], [13.537, 5.97, 10.048], [6.443, 8.059, 10.744], [3.294, 0.904, 13.018], [1.644, 9.113, 1.554], [14.991, 9.257, 4.707], [12.069, 1.988, 9.849], [3.681, 11.345, 11.997], [5.938, 13.623, 14.773], [12.007, 4.234, 6.432], [13.077, 8.445, 6.577], [1.71, 9.077, 8.388], [13.134, 10.996, 0.571], [5.831, 8.497, 2.277], [5.969, 10.204, 7.916], [4.043, 7.353, 13.813], [1.978, 14.734, 9.161], [1.608, 1.134, 1.288], [9.028, 5.259, 10.198], [9.185, 7.664, 6.334], [8.564, 1.445, 1.187], [5.176, 5.31, 1.991], [5.073, 13.757, 6.217], [10.145, 5.07, 2.678], [10.246, 12.817, 1.308], [14.567, 12.839, 3.555], [5.041, 6.285, 6.11], [0.56, 2.794, 7.943], [8.125, 5.595, 14.197], [8.464, 1.265, 8.413], [13.697, 0.315, 13.057], [0.542, 9.438, 12.26], [0.234, 6.452, 13.537], [14.084, 5.915, 3.43], [4.561, 2.318, 7.123], [1.642, 12.89, 14.653], [3.351, 12.166, 2.789], [2.042, 11.416, 6.914], [1.025, 14.71, 5.065], [12.36, 7.152, 14.865], [8.847, 14.877, 4.974]]}}, "notes_on_the_results": {"why_null": "Values of hse06_gap_between_levels_at_gamma_ev that aren't known to be sound are left out. Values of youngs_modulus_gpa, bulk_modulus_gpa and shear_modulus_gpa that aren't known to be sound are left out."}, "run_times": ["melt and quench on a learned NEP in LAMMPS, and an anneal on PET-MAD-S 1.6, 6 runs (100 atoms): 651 to 1,171 s each on 4 vCPUs (AMD EPYC, Intel Xeon).", "r²SCAN+rVV10 relaxation in our DFT code, 6 runs (100 atoms): 130 to 418 s each on 8 vCPUs (AMD EPYC, Intel Xeon).", "r²SCAN optical spectrum and HSE06 levels in our DFT code, 6 runs (100 atoms): 114 to 356 s each on 16 vCPUs (AMD EPYC, Intel Xeon)."]}